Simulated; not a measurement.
{"formula": "Ca2IrPdN", "space_group": "P4/mmm", "property": "Mössbauer parameters", "of": {"nucleus": "193Ir"}, "method": {"name": "r²SCAN", "program": "dft", "known_error": "These runs use's own PAW data, which differ from the ground state's."}, "notes": ["Spin–orbit coupling is left out, which can move the gradients at and beside Ir. In our tests it moved some heavy elements' by next to nothing, and Bi's in Bi₂Se₃ by over half."], "values": {"sites": {"Ir": {"isomer_shift_mm_per_s": 1.58, "quadrupole_splitting_mm_per_s": -8.85, "Vzz_1e21_V_per_m2": -57.4, "asymmetry": 0, "Vzz_axis": "along c (towards a neighbouring N)"}}}, "structure": {"cell": {"a": 5, "c": 3.725}, "sites": [["Ca", "2e", 0, 0.5, 0.5], ["Ir", "1a", 0, 0, 0], ["Pd", "1c", 0.5, 0.5, 0], ["N", "1b", 0, 0, 0.5]], "relaxed_in": "r²SCAN", "starting_structure": "a calculated one from the Alexandria database"}, "ground_state": {"method": "r²SCAN", "program": "dft", "energy_above_hull_meV_per_atom": 47, "magnetic_order": "none"}, "notes_on_the_results": {"notes": ["The parameters are for atoms at rest. Velocities are for the γ ray of 73 keV. The splitting has the sign of eQVzz, for the ground level's tabulated quadrupole moment Q of +751 mb (Stone, IAEA, INDC(NDS)-0833, 2021).", "By Löwdin's projections in the DFT code, Ir's d orbitals hold 7.76 electrons, and dxy + dx²−y² − (dxz + dyz)/2 − dz² is +0.93, with z along the axis of Vzz. These counts move charge from anions to cations, so they compare only between sites with like neighbours, and to about 0.03 electron. A positive imbalance makes Vzz more positive, but uneven p orbitals, which aren't counted, often outweigh it.", "The isomer shift is against Ir metal, from the density at the nucleus by a straight line that is fitted to the measured shifts of 7 sites. So few sites make the known error itself unsure, and five of them are complex ions, which we calculated in salts of our own choice."]}, "run_times": {"this_property": ["r²SCAN single point with electric field gradients (5 atoms, 4,312 k-points): 60 s on 4 vCPUs (Intel Xeon).", "r²SCAN single point with electric field gradients on a coarser k-mesh as a check (5 atoms, 1,944 k-points): 46 s on 4 vCPUs (Intel Xeon).", "r²SCAN single point (5 atoms, 882 k-points): 11 s on 4 vCPUs (AMD EPYC).", "Together these used 7.8 vCPU-minutes."]}}